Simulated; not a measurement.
{"formula": "Zr5AlSb3", "space_group": "P6_3/mcm", "property": "Mössbauer parameters", "of": {"nucleus": "121Sb"}, "method": {"name": "r²SCAN", "program": "dft", "known_error": "In our tests its isomer shifts missed 16 measured ones by 0.5 mm/s on average, and its quadrupole couplings missed 83 measured ones of various elements, three of them Sb's, by 10% in the median."}, "notes": ["The parameters are for atoms at rest. Velocities are for the γ ray of 37.13 keV. The coupling is eQVzz, for the ground level's tabulated quadrupole moment Q of −543 mb (Stone, IAEA, INDC(NDS)-0833, 2021).", "The isomer shift is against InSb, from the density at the nucleus by a straight line that is fitted to the measured shifts of 16 sites. In our tests that line put InSb itself at +0.47 mm/s, and not at zero. How well it ranks similar crystals hasn't been tested.", "Spin–orbit coupling is left out, which can move the gradients at and beside Sb. In our tests it moved some heavy elements' by next to nothing, and Bi's in Bi₂Se₃ by over half."], "values": {"sites": {"Sb": {"isomer_shift_mm_per_s": 1.89, "quadrupole_coupling_mm_per_s": 2.82, "Vzz_1e21_V_per_m2": -6.42, "asymmetry": 0.37, "Vzz_axis": "at right angles to c"}}}, "structure": {"cell": {"a": 8.691, "c": 5.842}, "sites": [["Zr", "4d", "1/3", "2/3", 0], ["Zr", "6g", 0.2702, 0, 0.25], ["Al", "2b", 0, 0, 0], ["Sb", "6g", 0.6124, 0, 0.25]], "relaxed_in": "r²SCAN", "starting_structure": "a calculated one from the Materials Project"}, "ground_state": {"method": "r²SCAN", "program": "dft", "energy_above_hull_meV_per_atom": 0, "magnetic_order": "none"}, "notes_on_the_results": {"notes": ["By Löwdin's projections, Sb's valence shell holds 1.47 s and 3.61 p electrons, of which the p orbital along the axis of Vzz holds 1.25 electrons, and the two across it 1.18 each on average. These counts move charge from anions to cations, so they compare only between sites with like neighbours, and to about 0.03 electron. In our tests an imbalance of under 0.2 electron followed the gradient poorly. In a few test crystals an s electron was worth about −19 mm/s of shift, and a p electron +1."]}, "run_times": {"this_property": ["r²SCAN single point with electric field gradients, 2 runs (18 atoms): 9 s (324 k-points) and 14 s (704 k-points) on 16 vCPUs (AMD EPYC).", "r²SCAN single point (18 atoms, 324 k-points): 14 s on 16 vCPUs (AMD EPYC).", "Together these used 9.9 vCPU-minutes."]}}